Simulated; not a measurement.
{"formula": "Bi12SiO20", "space_group": "I23", "property": "Seebeck coefficient against doping and temperature", "of": {"carriers": "electrons"}, "method": {"name": "Boltzmann equation at a constant relaxation time, on r²SCAN's bands with spin–orbit coupling", "program": "The DFT code and BoltzTraP2 26.3.1"}, "notes": ["BoltzTraP2 interpolated the bands from 55 k-points that symmetry leaves distinct, and misses further points near the edges by about 2 meV.", "Each mass is that of one parabolic band with as many electrons and the same conductivity or Seebeck coefficient.", "While one sign of carrier conducts, the coefficient depends on how the relaxation time changes with energy, and not on its length. The second set of values has scattering in proportion to the density of states, which in doped crystals missed measurements by more, nearly always falling short, and sometimes had the wrong sign.", "The highest power factor is sought among the dopings of 10¹⁷ to 10²¹ per cm³ that give the coefficient the carriers' own sign, and leave the Fermi level within 0.5 eV of the gap.", "Doping only moves the Fermi level in the static crystal's bands, which is crude at 10²¹ per cm³. Phonon drag and polarons are left out, and whether the crystal can be so doped or so heated isn't calculated.", "The remaining notes are on the crystal's structure and ground state.", "With spin–orbit coupling a gap in r²SCAN is usually too narrow, so it needn't be nearer the real one than the gap without."], "caution": "Some of these results are doubtful; see the notes after them.", "structure": {"cell": {"a": 10.147}, "sites": [["Bi", "24f", 0.0162, 0.1759, 0.3178], ["Si", "2a", 0, 0, 0], ["O", "8c", 0.1972, 0.1972, 0.1972], ["O", "8c", 0.4061, 0.4061, 0.4061], ["O", "24f", 0.0136, 0.3667, 0.7503]], "relaxed_in": "r²SCAN", "starting_structure": "a measured one from the Crystallography Open Database"}, "values": {"net_doping_per_cm3": [1e+18, 1e+19, 1e+20, 1e+21], "seebeck_coefficient_microvolt_per_K": {"300 K": [-540, -343, -159, -43], "600 K": [-632, -434, -241, -79], "900 K": [-681, -482, -286, -105]}, "seebeck_coefficient_with_scattering_by_density_of_states_microvolt_per_K": {"300 K": [-484, -288, -113, -2], "600 K": [-577, -379, -188, -40], "900 K": [-632, -434, -240, -78]}, "conductivity_over_relaxation_time_1e18_per_ohm_m_s": {"300 K": [0.03, 0.29, 2.6, 16], "600 K": [0.022, 0.22, 2.0, 14], "900 K": [0.017, 0.17, 1.7, 13]}, "fermi_level_above_the_conduction_band_bottom_eV": {"300 K": [-0.1, -0.04, 0.03, 0.18], "600 K": [-0.27, -0.15, -0.02, 0.17], "900 K": [-0.45, -0.27, -0.09, 0.15]}, "conductivity_mass_in_electron_masses": {"300 K": [0.95, 0.97, 1.1, 1.7], "600 K": [1.3, 1.3, 1.4, 2.0], "900 K": [1.6, 1.6, 1.7, 2.2]}, "seebeck_mass_in_electron_masses": {"300 K": [1.4, 1.4, 1.4, 1.5], "600 K": [1.5, 1.5, 1.5, 1.4], "900 K": [1.4, 1.4, 1.4, 1.3]}, "highest_power_factor_over_relaxation_time_1e10_W_per_m_K2_s": {"300 K": 6.5, "600 K": 14, "900 K": 18}, "doping_at_that_power_factor_per_cm3": {"300 K": 9e+19, "600 K": 3e+20, "900 K": 4e+20}, "seebeck_coefficient_at_that_power_factor_microvolt_per_K": {"300 K": -164, "600 K": -164, "900 K": -178}, "gap_of_these_bands_eV": 2.56}, "ground_state": {"method": "r²SCAN", "program": "dft", "energy_above_hull_meV_per_atom": 0, "magnetic_order": "none"}, "notes_on_the_results": {"notes": ["The bands have a gap of 2.56 eV, against a gap of 2.91 eV without spin–orbit coupling.", "Within 0.3 eV of their bottom, the conduction bands have minima at a point near k = (0.67, 0, 0) (6 valleys, with one spin) and at H (one valley, 0.10 eV higher). Here k is in the reciprocal axes of the conventional cell. Valleys with a barrier of under 15 meV between them count as one. Where the coupling parts the spins, a valley that is named for a point may lie beside it.", "The remaining notes are on the crystal's structure and ground state.", "The ground state's band edges weren't searched for again with spin–orbit coupling, so its gap with that may be too wide.", "Without spin–orbit coupling, a wide gap in r²SCAN of an oxide of Bi is typically within about 10% of the measured edge of absorption."], "on_the_method": {"known_error": "In our only tests with gaps over 1 eV in r²SCAN, on three oxides and TiCoSb, whose gaps reach 2.2 eV, it fell short of all 14 measured coefficients, typically by a third."}}, "run_times": {"this_property": ["r²SCAN+SOC single point with band energies, 3 runs (33 atoms, 3×3×3 k-mesh): from 32 s (bands at 4 k-points) to 3.4 min (bands at 76 k-points) on 16 vCPUs (AMD EPYC), summing to 4.6 min.", "BoltzTraP2, band interpolation and Boltzmann transport (33 atoms, 36 bands, 55 irreducible k-points): 5 s on 4 vCPUs (AMD EPYC).", "BoltzTraP2, band interpolation and search for valleys (33 atoms, 36 bands, 55 irreducible k-points): 2 s on 4 vCPUs (AMD EPYC).", "Together these used 74 vCPU-minutes."]}}